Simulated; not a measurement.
{"fragment": "Ti(N(CH3)2)", "formula": "TiC2H6N", "face": "Ti₅Si₃(0001)", "about": "Part of a network of reactions for the thermal atomic layer deposition of Ti5Si3 on itself. The slab was cut from the crystal at rev-vdW-DF2's lattice (a = 7.444, c = 5.105 Å), and is 7.7 Å thick, with its lowest 53% of atoms held and Si and Ti outermost. In rev-vdW-DF2 it had the lowest surface energy of 13 endings of 3 low-index faces that aren't polar, each in its smallest cell, at chemical potentials midway between those of the film's equilibria with its two neighbouring solids. It's a magnet in rev-vdW-DF2, with up to 0.3 μB on an atom, and the learned potentials that proposed its structures take no spin. In rev-vdW-DF2's tests of this slab with Cl, CO and an adatom, a finer k-mesh than the energies' moved an energy of adsorption by up to 0.005 eV (0.2%), and more held layers by 0.08 eV (3.8%), where the percentages are of those energies' mean size. The moments lie in the slab's held underside, and the calculated crystal has none. They vary by a few μB a cell with the method and the k-mesh, at little cost in energy. r²SCAN+rVV10 would make the clean slab a stronger magnet, and 10 meV an atom lower than without spin, but that state isn't used.", "method": "Plane-wave PAW DFT. rev-vdW-DF2 made the structures and vibrations, from starts that learned potentials proposed, and r²SCAN+rVV10, optB88-vdW and RPBE are single points on those structures. optB88-vdW is close kin to rev-vdW-DF2, so their agreement shows little, and RPBE has no dispersion, so it binds large fragments too weakly. A star marks what is adsorbed. Each fragment is alone in its cell on a clean face, where a film that grows is crowded and rough. Energies are electronic, with no zero-point energy unless they say so. The slab is Ti54Si36, with its lowest 48 atoms held, in a cell of 1.44 nm² by 25 Å, with a dipole correction. Its k-mesh is 2×2 shifted for structures and 3×3 shifted for energies, which are extrapolated from a Gaussian smearing of 0.2 eV. Each energy had a search for lower electronic states. rev-vdW-DF2's also tested for a magnet, and the other methods have spin only where it found one. Free molecules and solids were relaxed in rev-vdW-DF2 too, in cells and meshes of their own, and each method has one cutoff for them and the slab. Atoms count as bonded within 1.22 times the sum of their covalent radii plus 0.1 Å, and hollows of different stacking aren't told apart. Wavenumbers are with the slab held still, so by the reduced mass the stretch of a bond to one of its atoms is too low, by up to about half where that atom is much the lighter.", "search": "The learned potential PET-MAD relaxed 112 starts, which were made by docking it at random sites. It then tried 64 changes to the lowest. Another learned potential relaxed 144 more starts. DFT relaxed 5 of the proposed structures.", "known_errors": ["Against 9 binding energies of H, O and small molecules on Ru, Rh and Ir, derived from measurements, the mean absolute error was 0.33 eV (29% of the mean size) in rev-vdW-DF2, 0.49 (43%) in r²SCAN+rVV10, 0.33 (29%) in optB88-vdW and 0.29 (25%) in RPBE. In rev-vdW-DF2, all of them were too strong. RPBE's error is mostly that of NH₃ and two alkanes, which it binds too weakly or not at all. In rev-vdW-DF2, 7 differences between them of over 0.2 eV (0.61 on average) were 25% off, and 100% had the right sign. So rev-vdW-DF2 missed our pass mark (0.2 eV and 25%, with differences under 50% off and 85% right in sign). Trends between faces are barely tested. No measured case had a halogen, a precursor or a large ligand, or was on Mo or a compound.", "In all 26 whole reactions that were checked against tabulated enthalpies (of metal halides, carbonyls and RuO₄), all four methods put the way from the gaseous precursor to the film too far uphill, by a mean 1.6 to 1.9 eV a molecule (47% to 57% of the mean size). Their spread doesn't show this error, and how it's shared among the steps is unknown.", "A random 75 early fragments were searched again, about three times as hard and from another seed. In rev-vdW-DF2 that found a state over 0.1 eV lower (3% of a mean formation energy) in 6 of them, by at most 0.8 eV. The larger ones among them had had about 50 to 65 starts on PET-MAD, where later ones have 112."], "formation_energy_eV": {"reaction": "Ti(solid) + 2 CH4(g) + NH3(g) → Ti(N(CH3)2)* + 2.5 H2(g)", "rev-vdW-DF2": 0.24, "r²SCAN+rVV10": 0.41, "optB88-vdW": 0.24, "RPBE": 1.48, "range": "1.24 eV, 209% of their mean size (0.17 eV without RPBE)", "signs": "agree"}, "in_rev-vdW-DF2": {"bonded": "Ti to 3 Si and 4 Ti; N to 1 Ti; C to 1 Ti; H to 1 Ti", "bonds_to_the_slab_Å": {"Ti1–Ti(s)": [2.55, 2.82, 3.28, 3.3], "Ti1–Si(s)": [2.56, 2.61, 2.71], "N6–Ti(s)": [2.19], "C7–Ti(s)": [2.51], "H8–Ti(s)": [2.02]}, "own_bonds_Å": {"Ti1–N6": 2.1, "C2–N6": 1.48, "N6–C7": 1.44, "C7–H8": 1.2}, "bader_charge_e": "not given, as its basins were doubtful", "work_function_eV": {"clean": 4.54, "with_it": 3.83}, "d_band_centre_of_the_bonded_atoms_when_clean_eV": 1.02, "moment_of_the_cell_μB": {"clean": 2.07, "with_it": 3.64}, "largest_move_of_a_slab_atom_Å": 0.28, "wavenumbers_cm-1": "82 108 138 172 179 209 227 264 314 331 409 496 875 1022 1077 1098 1118 1178 1295 1391 1412 1427 1441 1472 1862 2898 2926 2957 2987 2991", "poses_and_their_eV_above_it_on_the_structures_mesh": [["Ti to 3 Si and 4 Ti; N to 1 Ti; C to 1 Ti; H to 1 Ti", 0.0], ["Ti to 3 Si and 4 Ti; N to 1 Ti", 0.01], ["Ti to 3 Si and 4 Ti; N to 1 Ti", 0.02]], "structure_Å": "Ti1 0.00 0.00 1.24; C2 0.80 -2.36 3.01; H3 1.72 -1.81 2.78; H4 1.01 -3.43 2.83; H5 0.55 -2.22 4.08; N6 -0.30 -1.87 2.16; C7 -1.51 -2.63 2.34; H8 -1.84 -3.24 1.36; H9 -1.40 -3.44 3.08; H10 -2.40 -2.02 2.57; Ti(s) 0.10 0.24 -1.30; Ti(s) -2.08 2.09 -0.20; Ti(s) 2.73 1.15 -0.22; Ti(s) -0.46 -2.52 0.07; Si(s) -2.09 -0.54 -0.14; Si(s) 0.42 2.45 0.15; Si(s) 1.89 -1.23 -0.07"}, "doubts": ["Some of these results are doubtful; see the notes after them."], "notes_on_the_results": {"doubts": ["It has no spin in r²SCAN+rVV10, which would make the slab a stronger magnet. Its energy includes rev-vdW-DF2's change with spin less the clean slab's, of -0.03 eV.", "It had the program's warning on its electronic state: unconfirmed state."]}, "run_times": ["a search for a fragment's poses with the learned potential PET-MAD (100 atoms): 745 s on 16 vCPUs (AMD EPYC).", "relaxations with a learned potential, and not DFT (100 atoms): 20 s on one shared H100.", "rev-vdW-DF2 relaxation of a slab, 6 runs (90 to 100 atoms): 360 to 3,220 s each on 16 vCPUs (AMD EPYC, Intel Xeon).", "rev-vdW-DF2 single point on a slab, with a search for lower electronic states, 6 runs (90 to 100 atoms): 38 to 9,352 s each on 16 vCPUs (AMD EPYC, Intel Xeon).", "r²SCAN+rVV10 single point on a slab, with a search for lower electronic states, 2 runs (90 to 100 atoms): 334 to 427 s each on 16 vCPUs (Intel Xeon).", "optB88-vdW single point on a slab, with a search for lower electronic states, 2 runs (90 to 100 atoms): 889 to 1,517 s each on 16 vCPUs (AMD EPYC, Intel Xeon).", "RPBE single point on a slab, with a search for lower electronic states, 2 runs (90 to 100 atoms): 575 to 1,175 s each on 16 vCPUs (AMD EPYC, Intel Xeon).", "rev-vdW-DF2 force constants of an adsorbate by finite differences in the DFT code, 2 runs (100 atoms): 1,093 to 1,449 s each on 16 vCPUs (AMD EPYC)."]}